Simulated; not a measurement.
{"what": "the Al 2p and O 1s XPS lines at a defect", "defect": "a vacancy of O", "place": "3.6 Å into the amorphous Al₂O₃ from interface 1, the Ga face, (0001), of GaN under Al₂O₃", "stack": "Al₂O₃ on GaN(0001)", "series": ["XPS lines: the O vacancy in a stack of Al₂O₃ on GaN(0001), by its depth at interface 1, the Ga face, (0001), of GaN under Al₂O₃"], "model": "The clean cell has 285 atoms and is 11.5 × 11.5 Å in the plane. It repeats 13 Å of GaN and 11 Å of amorphous Al₂O₃, with no vacuum. The cell is a periodic stack of 13 Å of GaN(0001), at its own r²SCAN lattice in the plane, and 11 Å of amorphous Al₂O₃, of about 3.2 g/cm³. The channel's two faces have 14 Ga–O, 12 N–Al, 3 N–H and 1 Ga–H bonds. The film has just enough oxygen to close every shell. The learned potentials NEP89 and PET-MAD melted the film and cooled it over about 110 ps, with restraints that kept the faces' chosen bonds, the layers and a small dipole, and hindered its crystallising. It was chosen from several such quenches for a clean gap and a weak field in the channel, in r²SCAN. r²SCAN made and undid 24 defects in it, to let it settle, and relaxed its atoms and its period. A real interface has many local structures, and this is only one model. The disorder of so small a cell leaves a built-in field of about 0.9 V/nm in the film, in HSE06, which shifts its levels with depth. The Al₂O₃ has partly ordered, following the crystal, with its O in five planes, so it is no true glass, though its band edges are taken as the glass's.", "method": "XPS binding energies by ΔSCF in VASP 6.6.1, with plane waves to 420 eV and PAW potentials, in the screened hybrid HSE06, the meta-GGA r²SCAN and the GGA PBEsol, each self-consistent. A binding energy is the total energy with one core electron taken from one atom, less the ground state's, with the atoms held. The valence electrons relax about the hole. The hole is spherical and has no spin, and the other core electrons are frozen, so there are no multiplets, spin–orbit splittings, satellites or widths. The structures were relaxed beforehand in our DFT code's HSE06. The runs have the one k-point (¼, ¼, ¼). The electron leaves the cell, and the hole's periodic images are removed by this study's own solution of Komsa and Pasquarello's model, with the layers' calculated optical permittivities. That leaves a lone hole at its nearest interface, with the thick layer on each side going on for ever, and with any layer of under 8.5 Å between them as it is. No layer has free carriers. The defect has the lowest form that a search found near its site, from starts that were built by rule or proposed by learned potentials. It's named as it was built, and its bonds show what it became. Only a few of the added and near atoms have a hole. Most near ones were picked for a bond to an added atom or for the largest change of their potential in our DFT code, so they aren't typical. Each charge has the spin that a search for lower electronic states found in our DFT code, and keeps it with the hole. Of the charges that stayed at the defect, those given are up to three that HSE06 has lowest as the Fermi level crosses the gap of GaN, with the one at its top, and the neutral one of a bare O vacancy. None under −4 was tried, and those over +4 only for some impurities and added protons. The defect's own images are removed by that model too, with static permittivities, and its cell is lined up with the clean stack at the far atoms. The PAW files are Al_GW, Ga_d, H, N and O. VASP's warning from BRMIX comes once, as a charged cell's run starts from neutral atoms' densities, and is harmless there. Where mixing didn't settle, a run went on by direct minimisation, and any error from FEXCP is that first try's.", "known_errors": "Against measurements, this study's HSE06 values (r²SCAN's at metals) were off on average by 0.32 eV (28.4%) in 55 shifts of atoms at interfaces or defects (with the right sign in 50 of the 51 of 0.3 eV or more), 0.33 eV (12.1%) in 16 shifts between layers (with the right sign in 16 of the 16 of 0.3 eV or more) and 0.42 eV (42% of a typical shift of 1 eV) in 38 lines counted from another element's or from a metal's Fermi level. Our marks are 25% with nine right signs in ten for each of the first two groups, and 0.5 eV for the third. By those, the first misses. Without GeO₂'s values, whose miss led us to change Ge's PAW file, the first group was 0.29 eV (26.6%) off, and the first misses. 49 more measured values have no calculated one. A measured peak's assignment to a bonding is itself often inferred, and some were measured on another shell, as Ga's and Ge's 3d. Of the shifts in the first two groups, O's 12 were 0.50 eV (32.1%) off. As a test of the frozen core, HSE06's shifts between gas molecules were set against all-electron ΔSCF in PySCF: Al 2p was, on average over 2 shifts, 0.15 eV (12%) off; O 1s was, on average over 15 shifts, 0.02 eV (1%) off. In r²SCAN, a cell of twice the area moved six shifts in three clean stacks by up to 0.04 eV (4% of a shift of 1 eV), and a 4 × 4 mesh of k-points by up to 0.01. A shift between two layers includes this model's interface dipole. Its error can only be judged from the band offsets, which have the functional's own error too. In our DFT code's HSE06 its barrier for holes from GaN into amorphous Al₂O₃, at its (0001) face, is 0.65 eV (60%) under the median of 5 laboratories' measurements, which span 1.4 eV. In our DFT code's HSE06 its barrier for holes from GaN into amorphous Al₂O₃, at its (000-1) face, is 0.56 eV (28%) under one laboratory's measurement. Over this study's defects the size checks average 0.02, 0.03 and 0.07 eV at charges 0, ±1 and ±2 (about 9, 3 and 6% of the initial-state changes), though far-reaching forms have none. At ±3 and ±4, where few have one, the correction for the defect's images averages 0.4 eV (25%). No higher charge has one, so those are the least sure. ", "notes": ["With the defect in charge +2, 5 bonds beyond the defect's own atoms have formed or broken, so the changes include a rearrangement of the stack."], "conventions": "A shift is positive where the binding energy is higher, and counts from a layer's mean line in the clean stack: Al 2p and O 1s from that of the amorphous Al₂O₃. A mean line is that of the layer's regular inner atoms, with their mean initial state and the mean screening of up to three of them. A shift's initial-state part is that of the core's Kohn–Sham level in the ground state, and its final-state part is the rest, which comes from how the hole is screened. Each binding energy is calculated as a difference from the same line in a gas, and put on an absolute scale by the measured Al 2p at 79.33 eV in Al(C₅H₇O₂)₃ (as given in Schaaf, Lawrence Berkeley Laboratory preprint LBL-4176, 1975, on an old scale that is probably about 0.2 eV low) and O 1s at 539.9 eV in H₂O (as given in Huang, J. Chem. Theory Comput., 20, 7990, 2024). A shift uses no measured value. The valence edge of GaN is its bulk's, at the layer's middle in the clean stack, in each functional's own bands, and a crystal's includes spin–orbit coupling. Its distance from this cell's last filled level is our DFT code's, with r²SCAN's for PBEsol. A measurement from the Fermi level is higher by that level's height over the edge. An IAO charge is an atom's charge in our DFT code's intrinsic atomic orbitals, in HSE06, without the hole. Atoms keep their numbers in the clean stack. A depth counts from the plane that divides two layers, which an interface's own atoms can lie on either side of. Interface 1 is the Ga face, (0001), of GaN under Al₂O₃. Interface 2 is the N face, (000-1), of GaN under Al₂O₃. Added atoms follow the last. A change is an atom's binding energy with the defect, less its own in the clean stack. Places in Å count from the defect's centre, with z across the layers. A size check is what a cell of twice the area, relaxed again, would add to a line's initial-state part, going by the potential at that atom in our DFT code's HSE06. The values don't include it.", "mean_lines_of_the_clean_stack": [{"line": "Al 2p", "layer": "amorphous Al₂O₃", "inner_atoms": 27, "of_which_a_hole_counts_in_the_mean": 3, "shift_eV": "the zero", "Al 2p binding energy from the valence edge of GaN, eV": {"HSE06": 72.97, "r²SCAN": 73.52, "PBEsol": 73.71}, "standard_deviation_of_their_initial_state_shifts_in_PBEsol_eV": 0.35, "slope_of_the_layer's_initial_state_shifts_along_z_in_PBEsol_eV_per_nm": 0.7, "part of the line that is screening by the other layers, in the continuum model, eV": -0.1}, {"line": "O 1s", "layer": "amorphous Al₂O₃", "inner_atoms": 40, "of_which_a_hole_counts_in_the_mean": 3, "shift_eV": "the zero", "O 1s binding energy from the valence edge of GaN, eV": {"HSE06": 529.45, "r²SCAN": 530.07, "PBEsol": 530.33}, "standard_deviation_of_their_initial_state_shifts_in_PBEsol_eV": 0.4, "slope_of_the_layer's_initial_state_shifts_along_z_in_PBEsol_eV_per_nm": 0.7, "part of the line that is screening by the other layers, in the continuum model, eV": -0.1}], "the_same_atoms_in_the_clean_stack": [{"atom": "Al255", "place": "4.1 Å into the amorphous Al₂O₃ from interface 1", "bonds_angstrom": {"O246": 1.779, "O177": 1.831, "O175": 1.851, "O232": 1.875, "O185": 1.994}, "iao_charge": 1.32, "Al 2p shift, eV": {"HSE06": 0.02, "r²SCAN": 0.02, "PBEsol": 0.01}, "parts_of_PBEsol's_shift_eV": {"initial_state": 0.03, "final_state": -0.02}}, {"atom": "O284", "place": "5.1 Å into the amorphous Al₂O₃ from interface 1", "bonds_angstrom": {"Al247": 1.704, "Al271": 1.853, "Al231": 1.889}, "bond_angles_degrees": [93, 95, 120], "iao_charge": -0.93, "O 1s shift, eV": {"HSE06": -0.79, "r²SCAN": -0.8, "PBEsol": -0.76}, "parts_of_PBEsol's_shift_eV": {"initial_state": -0.8, "final_state": 0.04}}, {"atom": "O185", "place": "5.0 Å into the amorphous Al₂O₃ from interface 1", "bonds_angstrom": {"Al262": 1.778, "Al204": 1.779, "Al255": 1.994}, "bond_angles_degrees": [93, 106, 119], "iao_charge": -0.91, "O 1s shift, eV": {"HSE06": -0.45, "r²SCAN": -0.46, "PBEsol": -0.45}, "parts_of_PBEsol's_shift_eV": {"initial_state": -0.33, "final_state": -0.12}}, {"atom": "O261", "place": "3.1 Å into the amorphous Al₂O₃ from interface 1", "bonds_angstrom": {"Al199": 1.729, "Al189": 1.776, "Al253": 1.883}, "bond_angles_degrees": [99, 113, 123], "iao_charge": -0.92, "O 1s shift, eV": {"HSE06": -0.84, "r²SCAN": -0.84, "PBEsol": -0.81}, "parts_of_PBEsol's_shift_eV": {"initial_state": -0.82, "final_state": 0.01}}], "with_the_defect": [{"charge": "+2", "net_spin_moment_mu_B": 0, "Fermi levels at which our DFT code's HSE06 has it lowest of the charges that stayed at the defect, in eV over the valence edge of GaN where that layer comes nearest, in a gap of 3.21 eV": [0.0, 2.65], "place": "3.6 Å into the amorphous Al₂O₃ from interface 1", "new_bonds_angstrom": {"O155–Al228": 2.11, "Al253–O284": 1.85}, "broken_bonds_angstrom": {"Al173–O263": 2.75, "O177–Al200": 2.54, "Al231–O284": 3.11, "O267–Al275": 2.63}, "atoms_with_a_hole": [{"atom": "Al255", "which": "2.1 Å from the defect's centre", "place": "4.1 Å into the amorphous Al₂O₃ from interface 1", "bonds_angstrom": {"O177": 1.74, "O175": 1.752, "O232": 1.83, "O185": 1.847}, "iao_charge": 1.36, "Al 2p shift, eV": {"HSE06": 1.32, "r²SCAN": 1.26, "PBEsol": 1.18}, "parts_of_PBEsol's_shift_eV": {"initial_state": 1.21, "final_state": -0.03}, "change_eV": {"HSE06": 1.3, "r²SCAN": 1.24, "PBEsol": 1.17}, "parts_of_PBEsol's_change_eV": {"initial_state": 1.18, "final_state": -0.01}}, {"atom": "O284", "which": "4.4 Å from the defect's centre", "place": "5.1 Å into the amorphous Al₂O₃ from interface 1", "bonds_angstrom": {"Al247": 1.721, "Al271": 1.793, "Al253": 1.847}, "bond_angles_degrees": [95, 97, 147], "iao_charge": -0.92, "O 1s shift, eV": {"HSE06": 0.14, "r²SCAN": 0.11, "PBEsol": 0.1}, "parts_of_PBEsol's_shift_eV": {"initial_state": 0.02, "final_state": 0.08}, "change_eV": {"HSE06": 0.93, "r²SCAN": 0.91, "PBEsol": 0.86}, "parts_of_PBEsol's_change_eV": {"initial_state": 0.82, "final_state": 0.04}}, {"atom": "O185", "which": "2.6 Å from the defect's centre", "place": "5.0 Å into the amorphous Al₂O₃ from interface 1", "bonds_angstrom": {"Al262": 1.809, "Al204": 1.845, "Al255": 1.847}, "bond_angles_degrees": [91, 103, 131], "iao_charge": -0.88, "O 1s shift, eV": {"HSE06": 0.97, "r²SCAN": 0.92, "PBEsol": 0.84}, "parts_of_PBEsol's_shift_eV": {"initial_state": 1.0, "final_state": -0.16}, "change_eV": {"HSE06": 1.42, "r²SCAN": 1.38, "PBEsol": 1.3}, "parts_of_PBEsol's_change_eV": {"initial_state": 1.33, "final_state": -0.03}}, {"atom": "O261", "which": "2.1 Å from the defect's centre", "place": "3.2 Å into the amorphous Al₂O₃ from interface 1", "bonds_angstrom": {"Al189": 1.751, "Al199": 1.79, "Al253": 1.965}, "bond_angles_degrees": [105, 114, 140], "iao_charge": -0.89, "O 1s shift, eV": {"HSE06": 0.4, "r²SCAN": 0.38, "PBEsol": 0.32}, "parts_of_PBEsol's_shift_eV": {"initial_state": 0.52, "final_state": -0.2}, "change_eV": {"HSE06": 1.24, "r²SCAN": 1.22, "PBEsol": 1.12}, "parts_of_PBEsol's_change_eV": {"initial_state": 1.33, "final_state": -0.21}}], "near_atoms_angstrom": {"O261": [1.04, -1.76, -0.45], "Al255": [-1.24, 1.61, 0.52], "Al189": [1.91, -0.31, -0.9], "O267": [1.75, 1.45, -0.53], "O177": [-2.23, 0.57, -0.47], "O233": [2.13, -0.23, 1.27], "Al253": [-0.17, -2.42, 0.95], "O185": [0.28, 2.18, 1.39], "O191": [-1.54, -1.48, 1.71], "Al211": [0.65, 1.71, -2.04], "Al262": [1.97, 1.53, 1.4], "O232": [-0.65, 2.72, -0.81], "O164": [1.5, 0.14, -2.6], "O180": [-0.95, -3.11, -0.58], "O161": [-0.92, 1.48, -2.83], "O268": [1.1, -2.25, 2.24], "Al203": [1.57, -0.67, 3.05], "O284": [-0.64, -4.1, 1.54]}, "PBEsol's initial-state changes of the near atoms' lines, with no hole, eV": {"O261 1s": 1.33, "Al255 2p": 1.18, "Al189 2p": 0.65, "O267 1s": 0.8, "O177 1s": 1.07, "O233 1s": 0.53, "Al253 2p": 0.83, "O185 1s": 1.33, "O191 1s": 0.97, "Al211 2p": 0.6, "Al262 2p": 0.8, "O232 1s": 0.85, "O164 1s": 0.69, "O180 1s": 0.27, "O161 1s": 0.78, "O268 1s": 0.38, "Al203 2p": 0.26}}, {"charge": "0", "net_spin_moment_mu_B": 0, "Fermi levels at which our DFT code's HSE06 has it lowest of the charges that stayed at the defect, in eV over the valence edge of GaN where that layer comes nearest, in a gap of 3.21 eV": [2.66, 3.21], "place": "3.6 Å into the amorphous Al₂O₃ from interface 1", "new_bonds_angstrom": {"Al178–O217": 2.22}, "broken_bonds_angstrom": {"Al182–O239": 2.58}, "atoms_with_a_hole": [{"atom": "Al255", "which": "1.7 Å from the defect's centre", "place": "4.1 Å into the amorphous Al₂O₃ from interface 1", "bonds_angstrom": {"O177": 1.86, "O175": 1.886, "O232": 1.975, "O185": 2.05}, "iao_charge": 0.86, "Al 2p shift, eV": {"HSE06": -0.95, "r²SCAN": -0.99, "PBEsol": -0.82}, "parts_of_PBEsol's_shift_eV": {"initial_state": -0.13, "final_state": -0.69}, "change_eV": {"HSE06": -0.97, "r²SCAN": -1.01, "PBEsol": -0.82}, "parts_of_PBEsol's_change_eV": {"initial_state": -0.16, "final_state": -0.66}, "size_check_eV": -0.02}, {"atom": "O284", "which": "5.0 Å from the defect's centre", "place": "5.1 Å into the amorphous Al₂O₃ from interface 1", "bonds_angstrom": {"Al247": 1.704, "Al271": 1.848, "Al231": 1.88}, "bond_angles_degrees": [93, 95, 119], "iao_charge": -0.92, "O 1s shift, eV": {"HSE06": -0.78, "r²SCAN": -0.79, "PBEsol": -0.75}, "parts_of_PBEsol's_shift_eV": {"initial_state": -0.79, "final_state": 0.04}, "change_eV": {"HSE06": 0.01, "r²SCAN": 0.01, "PBEsol": 0.01}, "parts_of_PBEsol's_change_eV": {"initial_state": 0.0, "final_state": 0.01}, "size_check_eV": -0.06}, {"atom": "O185", "which": "2.9 Å from the defect's centre", "place": "5.1 Å into the amorphous Al₂O₃ from interface 1", "bonds_angstrom": {"Al262": 1.752, "Al204": 1.765, "Al255": 2.05}, "bond_angles_degrees": [96, 107, 112], "iao_charge": -0.91, "O 1s shift, eV": {"HSE06": -0.83, "r²SCAN": -0.82, "PBEsol": -0.78}, "parts_of_PBEsol's_shift_eV": {"initial_state": -0.47, "final_state": -0.31}, "change_eV": {"HSE06": -0.37, "r²SCAN": -0.37, "PBEsol": -0.33}, "parts_of_PBEsol's_change_eV": {"initial_state": -0.14, "final_state": -0.19}, "size_check_eV": -0.03}, {"atom": "O261", "which": "2.2 Å from the defect's centre", "place": "3.0 Å into the amorphous Al₂O₃ from interface 1", "bonds_angstrom": {"Al189": 1.733, "Al199": 1.742, "Al253": 1.885}, "bond_angles_degrees": [113, 115, 125], "iao_charge": -0.91, "O 1s shift, eV": {"HSE06": -0.7, "r²SCAN": -0.71, "PBEsol": -0.67}, "parts_of_PBEsol's_shift_eV": {"initial_state": -0.49, "final_state": -0.18}, "change_eV": {"HSE06": 0.14, "r²SCAN": 0.14, "PBEsol": 0.14}, "parts_of_PBEsol's_change_eV": {"initial_state": 0.33, "final_state": -0.19}, "size_check_eV": -0.01}], "near_atoms_angstrom": {"Al255": [-0.96, 1.25, 0.53], "Al253": [-0.15, -1.55, 0.66], "O261": [1.28, -1.66, -0.56], "Al189": [2.04, -0.13, -0.86], "O233": [2.25, -0.09, 1.25], "O177": [-2.38, 0.89, -0.61], "O267": [2.09, 1.69, -0.57], "Al211": [0.66, 1.76, -2.01], "O232": [-0.52, 2.64, -0.8], "O185": [0.46, 2.42, 1.45], "O191": [-1.69, -1.52, 1.76], "Al262": [2.05, 1.68, 1.39], "O164": [1.59, 0.24, -2.57], "O180": [-0.85, -2.91, -0.44], "O268": [0.98, -2.09, 2.06], "O161": [-0.89, 1.43, -2.84], "Al203": [1.5, -0.57, 3.01], "O284": [-1.39, -4.5, 1.53]}, "PBEsol's initial-state changes of the near atoms' lines, with no hole, eV": {"Al255 2p": -0.16, "Al253 2p": 0.15, "O261 1s": 0.33, "Al189 2p": 0.08, "O233 1s": 0.08, "O177 1s": 0.04, "O267 1s": 0.27, "Al211 2p": -0.04, "O232 1s": -0.08, "O185 1s": -0.14, "O191 1s": -0.25, "Al262 2p": -0.09, "O164 1s": 0.14, "O180 1s": -0.03, "O268 1s": 0.09, "O161 1s": 0.04, "Al203 2p": -0.01}}], "agreement_of_the_functionals_on_the_changes": {"margin": 0.1, "all methods": {"on_each_atom's_sign": {"agree": 7, "disagree": 0, "too_close_to_tell": 1}, "on_each_pair's_order": {"agree": 27, "disagree": 0, "too_close_to_tell": 1}}, "r²SCAN against HSE06": {"on_each_atom's_sign": {"agree": 7, "disagree": 0, "too_close_to_tell": 1}, "on_each_pair's_order": {"agree": 27, "disagree": 0, "too_close_to_tell": 1}, "mean_difference": -0.0225, "mean_absolute_difference_as_percent_of_the_mean_size": 2.8, "mean_absolute_difference_in_changes_between_atoms_as_percent_of_their_mean_size": 2.5}, "PBEsol against HSE06": {"on_each_atom's_sign": {"agree": 7, "disagree": 0, "too_close_to_tell": 1}, "on_each_pair's_order": {"agree": 27, "disagree": 0, "too_close_to_tell": 1}, "mean_difference": -0.0312, "mean_absolute_difference_as_percent_of_the_mean_size": 9.9, "mean_absolute_difference_in_changes_between_atoms_as_percent_of_their_mean_size": 10.8}}, "median minutes for one hole on 32 CPUs, with each functional starting from the last one's orbitals": {"PBEsol": 5.5, "r²SCAN": 4.8, "HSE06": 45.8}, "run_times": ["single points of the ground state in VASP, in PBEsol, then r²SCAN, then HSE06, 3 runs (284 to 285 atoms): 3,397 to 4,113 s each on 32 vCPUs (AMD EPYC).", "single points with a core hole in VASP, in PBEsol, then r²SCAN, then HSE06, 18 runs (284 to 285 atoms): 2,356 to 5,077 s each on 32 vCPUs (AMD EPYC, Intel Xeon)."]}